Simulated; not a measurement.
{"formula": "CsK2AsF6", "space_group": "P2_1/c", "property": "refractive index and optical absorption", "method": {"name": "r²SCAN by independent particles, moved to HSE06's gap, without excitons, local fields, phonons or spin–orbit coupling", "program": "dft", "known_error": "In our tests on 54 crystals with direct gaps over 1.2 eV, it missed the refractive index measured below the gap by 3% on average, while Abbe numbers were about a quarter too high, and absorption near the edge was often only half the measured."}, "notes": ["The onsets rest on HSE06's gap, which is too narrow in such halides, and leave out excitons, which lower a real edge and so take back part of that error. In our tests on five, that gap lay from 1.5 eV under the measured edge of absorption to 0.3 above it.", "Coordinates of k are in the reciprocal axes of the conventional cell.", "The remaining notes are on the crystal's structure and ground state.", "The gap of a halide in r²SCAN is typically 25 to 35% too narrow, by our tests."], "values": {"refractive_index_at_long_wavelengths": 1.54, "electronic_permittivity": 2.38, "refractive_index_at_589_nm": 1.56, "birefringence_at_long_wavelengths": 0.005, "birefringence_at_589_nm": 0.006, "abbe_number": 40, "onset_of_direct_absorption_at_1_per_μm_eV": 5.79, "onset_above_band_gap_eV": 0.0, "onset_of_direct_absorption_at_10_per_μm_eV": 5.86, "direct_absorption_at_589_nm_per_μm": 0, "efficiency_of_an_ideal_solar_cell_0.5_μm_thick_by_direct_absorption_percent": 0.0}, "structure": {"cell": {"a": 6.305, "b": 6.9, "c": 10.841, "beta": 124.09}, "sites": [["Cs", "2a", 0, 0, 0], ["K", "4e", 0.2173, 0.0294, 0.7255], ["As", "2d", 0.5, 0, 0.5], ["F", "4e", 0.202, 0.1475, 0.4814], ["F", "4e", 0.2376, 0.7201, 0.8768], ["F", "4e", 0.4333, 0.1274, 0.3085]], "relaxed_in": "r²SCAN", "starting_structure": "a calculated one from the Alexandria database"}, "ground_state": {"method": "r²SCAN", "program": "dft", "energy_above_hull_meV_per_atom": 96, "magnetic_order": "none"}, "notes_on_the_results": {"notes": ["Every transition is moved up by 0.93 eV, which makes the least direct gap 5.79 eV, as in HSE06. That is also its band gap.", "The transition across r²SCAN's least direct gap, at the zone-boundary point k = (0, 0.5, 0.5), is allowed: its Kane energy 2|p|²/m is 1.18 eV, as a mean over polarisations. Several states lie at each end, and the Kane energy is summed over those at one end.", "Some polarisation reaches 1 per μm at 5.79 eV, and at 5.93 eV all of them do, a spread of 0.14 eV. The first polarisation lies along b and the last at 10° from a, 90° apart.", "Up to 13 eV, the mean ε₂, smoothed by 0.1 eV, has peaks of 2.9 at 6.4 eV, 3.2 at 9.9 eV and 1.0 at 11.8 eV."]}, "run_times": {"this_property": ["HSE06 single point with band energies (20 atoms, 18 k-points, bands at 7 k-points): 22 s on 16 vCPUs (Intel Xeon).", "r²SCAN single point with independent-particle optics (20 atoms, 48 k-points, 24-point k-mesh for the optics, 160 bands, k·p interpolation between the k-points): 2.2 min on 4 vCPUs (Intel Xeon).", "r²SCAN single point with independent-particle optics (20 atoms, 48 k-points, 1 k-point for the optics, 45 empty bands): 70 s on 4 vCPUs (Intel Xeon).", "Together these used 19 vCPU-minutes."]}}